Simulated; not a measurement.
{"formula": "H2TeO4", "space_group": "Pc", "property": "band gap", "method": {"name": "HSE06, without phonons or spin–orbit coupling, but for the values that name the coupling", "program": "dft", "known_error": "In our tests on 150 semiconductors to which it gave 1 to 4 eV, HSE06 missed the measured gap by 0.3 eV on average, and was up to about 1 eV too narrow in ionic ones."}, "notes": ["The change that spin–orbit coupling makes to the gap is from HSE06 made self-consistent with it."], "caution": "The crystal's structure or ground state is in some doubt; see the notes after the results.", "structure": {"cell": {"a": 5.722, "b": 4.855, "c": 5.223, "beta": 113.4}, "sites": [["H", "2a", 0, 0.0132, 0], ["H", "2a", 0.2137, 0.449, 0.7239], ["Te", "2a", 0.6054, 0.2494, 0.7185], ["O", "2a", 0.2646, 0.3891, 0.5739], ["O", "2a", 0.4922, 0.0645, 0.365], ["O", "2a", 0.7199, 0.4402, 0.0679], ["O", "2a", 0.9429, 0.1101, 0.8208]], "relaxed_in": "r²SCAN+rVV10", "starting_structure": "a calculated one from the Materials Project"}, "values": {"band_gap_eV": 3.81, "gap_type": "direct", "valence_top_at": "Γ", "conduction_bottom_at": "Γ", "least_direct_gap_eV": 3.81, "band_gap_with_spin_orbit_eV": 3.82, "least_direct_gap_with_spin_orbit_eV": 3.82}, "ground_state": {"method": "r²SCAN+rVV10", "program": "dft", "energy_above_hull_meV_per_atom": 7, "band_gap_eV": 2.63, "band_gap_with_spin_orbit_eV": 2.64, "magnetic_order": "none"}, "notes_on_the_results": {"notes": ["The remaining notes are on the crystal's structure and ground state.", "The crystal lies 7 meV per atom above another structure of this formula, one from the Materials Project in space group P2_1/c."]}, "run_times": {"this_property": ["HSE06 single point with band energies (14 atoms, 80 k-points, bands at 4 k-points): 13 s on 16 vCPUs (AMD EPYC).", "HSE06 single point (14 atoms, 30 k-points): 13 s on 16 vCPUs (Intel Xeon).", "HSE06+SOC single point (14 atoms, 30 k-points): 55 s on 16 vCPUs (AMD EPYC).", "Together these used 22 vCPU-minutes."]}}